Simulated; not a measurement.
{"formula": "Ni6InP", "space_group": "R-3m", "property": "relaxed structure and formation energy", "method": {"name": "r²SCAN", "program": "dft", "known_error": "On magnetic metals in our tests, it missed measured formation enthalpies by 0.08 eV per atom and volumes by 2% on average. Its competing phases and elements may have used any of our builds. Put on one zero, their energies agreed within 0.13 meV per atom in nine of ten, but about one magnetic run in fifty ended in another state."}, "notes": ["A learned potential took the relaxation's first steps, and DFT finished it. No distortion of lower symmetry was looked for, except any that an order of spins or orbitals brings, so the crystal may be unstable against one.", "The hull is built from a list of measured and predicted phases of these elements, in the same method. Most of those were relaxed by a learned potential and then loosely by DFT, which in a few left the potential's cell as it was.", "In our tests the cohesive energies of 22 transition metals missed by 0.4 eV per atom on average, and a compound carries its elements' errors in proportion.", "The states at the Fermi level are averaged over about 0.1 eV.", "A label such as Ni1 counts that element's sites, in the structure's order.", "Our list of phases has no other structure of this formula, so none was compared."], "caution": "Some of these results are doubtful; see the notes after them.", "structure": {"cell": {"a": 4.007, "c": 20.027}, "sites": [["Ni", "6c", 0, 0, 0.136], ["Ni", "6c", 0, 0, 0.2593], ["Ni", "6c", 0, 0, 0.3946], ["In", "3a", 0, 0, 0], ["P", "3b", 0, 0, 0.5]], "relaxed_in": "r²SCAN", "before_relaxation": {"source": "a calculated one from the Alexandria database", "space_group": "R-3m", "cell": {"a": 4.054, "c": 20.237}, "sites": [["Ni", "6c", 0, 0, 0.136], ["Ni", "6c", 0, 0, 0.2594], ["Ni", "6c", 0, 0, 0.3946], ["In", "3a", 0, 0, 0], ["P", "3b", 0, 0, 0.5]]}}, "values": {"formation_energy_eV_per_atom": -0.174, "energy_above_hull_meV_per_atom": 114, "cohesive_energy_eV_per_atom": 4.39, "band_gap_eV": 0.0, "states_at_fermi_level_per_eV_per_atom": 0.78, "unenhanced_sommerfeld_coefficient_mJ_per_K2_per_mol_of_atoms": 1.83, "density_g_per_cm3": 8.91, "volume_Å3_per_atom": 11.61, "magnetic_order": "antiferromagnetic", "kind_of_order_is_decided_in_this_method": false, "net_moment_μB_per_formula_unit": 0.0, "dimensions_of_bonding": 3, "is_polar": false, "nearest_neighbours_Å": {"Ni–P": 2.11, "Ni–Ni": 2.33, "Ni–In": 2.62}, "neighbours": {"Ni1": "3 P at 2.39 Å, 10 Ni at 2.47 to 2.76 Å and 1 In at 2.72 Å", "Ni2": "8 Ni at 2.33 to 2.71 Å and 3 In at 2.75 Å", "Ni3": "1 P at 2.11 Å, 7 Ni (3 at 2.33, 1 at 2.71 and 3 at 2.76 Å) and 3 In at 2.62 Å", "In": "14 Ni (6 at 2.62, 2 at 2.72 and 6 at 2.75 Å)", "P": "8 Ni (2 at 2.11 and 6 at 2.39 Å, the nearest two 180° apart) [PNi₈ cube]"}, "lowest_mixture_of_other_formulas": [{"formula": "Ni5InP", "space_group": "P4/mmm", "share_of_atoms": 0.875, "formation_energy_eV_per_atom": -0.329, "structure_is_by_analogy": true}, {"formula": "Ni", "share_of_atoms": 0.125}], "energy_above_that_mixture_meV_per_atom": 114}, "notes_on_the_results": {"notes": ["Through its 3 P, Ni1 shares edges with 3 Ni, and corners with 15 Ni (Ni–P–Ni 75 to 180°). Through its 1 P, Ni3 shares corners with 7 Ni (Ni–P–Ni 75 to 180°). That count leaves out In.", "The formation energy is relative to ferromagnetic fcc Ni, tetragonal In and black P (measured enthalpies usually start from red P or else from white P, which lies higher).", "The magnetic order is undecided, since the lowest states are too close to rank with confidence. DFT often gives a metal weak moments that the real one lacks, so this one's may not be real."]}, "run_times": {"relaxation_and_ground_state": ["The learned potential PET-OMat, first guess at the structure, which DFT may not use (8 atoms): 12 s on 4 vCPUs (Intel Xeon).", "r²SCAN single point, 14 runs: from 9 s (8 atoms, 392 k-points, light settings) to 53 s (8 atoms, 864 k-points, spin-polarised) on 4 vCPUs (Intel Xeon), summing to 5.0 min.", "r²SCAN relaxation, 2 runs (8 atoms, 5 steps): 12 s (500 k-points) and 25 s (864 k-points, spin-polarised) on 16 vCPUs (Intel Xeon).", "r²SCAN single point with band energies (8 atoms, 864 k-points, bands at 213 k-points, spin-polarised): 46 s on 16 vCPUs (Intel Xeon).", "Together these used 43 vCPU-minutes."]}}